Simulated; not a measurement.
{"series": "Loss of hfac from MMe3(hfac) as a radical, in the gas", "what_changes": "the central atom, M", "about": "These values are gathered from the members' own records, and the series may have further members that aren't given here. A pair of members is compared in the methods that have both. The methods disagree on it if two put it in opposite orders, each by more than any stated margin, and it's otherwise too close to tell if one is within that margin. Signs are counted likewise. A percentage is null where the mean size is within the margin. Agreement between methods doesn't show that they're right.", "quantities": [{"quantity": "the reaction's enthalpy at 298 K, in kJ/mol", "methods_and_checks": ["Single points, in Gaussian bases, on PBE0-D3(BJ) structures, with shared vibrational and spin–orbit terms. CCSD(T) is in a triple-zeta basis, with MP2's correction to quadruple zeta. A member may never have been made. The check that follows covers only the members that are marked as within it. On 36 measured main-group bond enthalpies (nearly all to H, halogens or alkyls, and none of them to Ga or In), ωB97M-V is off by a mean of 10 kJ/mol (3.1%), and passes the marks that were set beforehand."], "members": [{"member": "SiMe3(hfac)", "ωB97M-V": 455.8, "PBE0-D3(BJ)": 427.6, "r²SCAN-D4": 422.3, "ωB97M(2)": 452.2, "CCSD(T)": 449.1}, {"member": "GeMe3(hfac)", "ωB97M-V": 370.3, "PBE0-D3(BJ)": 358.5, "r²SCAN-D4": 353.6, "ωB97M(2)": 376.4, "CCSD(T)": 373.3}, {"member": "SnMe3(hfac)", "ωB97M-V": 356.5, "PBE0-D3(BJ)": 345.4, "r²SCAN-D4": 344.3, "ωB97M(2)": 360.9, "CCSD(T)": 356.3}], "agreement": {"margin": 4.0, "all methods": {"on_each_member's_sign": {"agree": 3, "disagree": 0}, "on_each_pair's_order": {"agree": 3, "disagree": 0}}, "PBE0-D3(BJ) against ωB97M-V": {"on_each_member's_sign": {"agree": 3, "disagree": 0}, "on_each_pair's_order": {"agree": 3, "disagree": 0}, "mean_difference": -17.0, "mean_absolute_difference_as_percent_of_the_mean_size": 4.3, "mean_absolute_difference_in_changes_between_members_as_percent_of_their_mean_size": 17.2}, "r²SCAN-D4 against ωB97M-V": {"on_each_member's_sign": {"agree": 3, "disagree": 0}, "on_each_pair's_order": {"agree": 3, "disagree": 0}, "mean_difference": -20.8, "mean_absolute_difference_as_percent_of_the_mean_size": 5.3, "mean_absolute_difference_in_changes_between_members_as_percent_of_their_mean_size": 21.5}, "ωB97M(2) against ωB97M-V": {"on_each_member's_sign": {"agree": 3, "disagree": 0}, "on_each_pair's_order": {"agree": 3, "disagree": 0}, "mean_difference": 2.3, "mean_absolute_difference_as_percent_of_the_mean_size": 1.2, "mean_absolute_difference_in_changes_between_members_as_percent_of_their_mean_size": 9.8}, "CCSD(T) against ωB97M-V": {"on_each_member's_sign": {"agree": 3, "disagree": 0}, "on_each_pair's_order": {"agree": 3, "disagree": 0}, "mean_difference": -1.3, "mean_absolute_difference_as_percent_of_the_mean_size": 0.8, "mean_absolute_difference_in_changes_between_members_as_percent_of_their_mean_size": 9.8}}}]}